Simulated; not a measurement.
{"material": "AlN with Zn on 8.33% of the cation sites and Si on 8.33% of the cation sites, as a (0001) film at -2% biaxial strain", "series": ["AlN with 4 X on cation sites and 4 Si on cation sites, in a cell of 48 formula units, as a film at -2% strain: the element X changes", "AlN with 4 Zn on cation sites and 4 X on cation sites, in a cell of 48 formula units, as a film at -2% strain: the element X changes", "AlN with 4 Zn on cation sites and 4 Si on cation sites, in a cell of 48 formula units, as a film: the strain changes", "AlN with n Zn on cation sites and n Si on cation sites, in a cell of 48 formula units, as a film at -2% strain: the number n changes"], "method": "Plane-wave PAW DFT in our DFT code, with static nuclei, in a neutral periodic cell of 48 formula units, Al40Zn4Si4N48. Structures were searched with the learned potential PET-MAD, which also proposed the steps, and relaxed on r²SCAN+rVV10's forces at the k-point (¼, ¼, ¼). Values in r²SCAN, PBEsol and LDA are each relaxed again in that functional, on its own lattice, and HSE06's are single points on the r²SCAN+rVV10 structures. Energies, gaps and charges are taken on four k-points that include Γ, after a search for lower electronic states, which also tries spin in the main method, and in the others if the gap is narrow. A gap is between the last filled and the first empty level there, a defect's included. The smooth cutoff is centred at 570 eV, or 510 eV in HSE06. The film is a bulk cell with no surfaces, whose plane is held at this strain from the same composition's stress-free wurtzite phase (positive is tensile). Its height is free. The cations are in one fixed quasi-random arrangement. Coordinations are Hoppe's effective ones, with their weighted bond lengths. The layered structure is the wurtzite's own cell, relaxed with each column's mean buckling held at zero, so it needn't be a minimum. Two cells' levels are lined up by the mean electrostatic potential at their N atoms. There is no vibrational, surface or interface energy.", "known_errors": ["The checks against measurements give mean differences, for r²SCAN+rVV10 unless another method is named. Our marks were set beforehand. A value's is in brackets, and changes between compositions or stresses have to be within 50% of their size, with 80% going the right way.", "The lattice constant a, against AlScN and GaScN films: 0.8% off on 13 values (mark 1%); the changes are 31% off; 9 of 9 go the right way. This met our marks.", "The ratio c/a, against AlScN, AlBN, GaScN and ZnMgO films: 0.9% off on 20 values (mark 1.5%); the changes are 33% off; 12 of 12 go the right way. This met our marks.", "The HSE06 gap, against AlScN, AlBN, AlYN and ZnMgO films: 12% off on 13 values (mark 10%); the changes are 39% off; 7 of 8 go the right way. This missed our marks.", "The dopant's share past which rock salt is lower than wurtzite, against where it first appears in films: 33% off on 4 values (mark 25%). This missed our marks. It's 49% against 35 to 40% in AlScN, 37% against 58% in ZnMgO, and 19% against 30% in AlCrN.", "Other dopants weren't checked, nor the effects of vacancies or strain.", "VASP's r²SCAN+rVV10 differs by 1% on 7 energies (of 339 meV per formula unit on average).", "In undoped crystals, on 33 energies (of 350 meV per formula unit on average), the differences from the RPA are 3% for r²SCAN+rVV10, 5% for r²SCAN, 9% for PBEsol, 6% for LDA and 4% for HSE06.", "A doped cell's stress-free phases are searched twice, the second time harder. So a lower form may remain.", "Another quasi-random arrangement of the dopants changed 36 energies between phases by 5% on average, and 27 meV per formula unit at most."], "energy_over_the_wurtzite_phase_meV_per_formula_unit": {"layered hexagonal (held flat)": {"r²SCAN+rVV10": 611.2, "r²SCAN": 610.4, "PBEsol": 569.4, "LDA": 586.3, "HSE06": 608.6, "methods_agree_on_the_sign": "yes"}}, "lowest_of_these": {"r²SCAN+rVV10": "wurtzite", "r²SCAN": "wurtzite", "PBEsol": "wurtzite", "LDA": "wurtzite", "HSE06": "wurtzite"}, "changes": {"from": "AlN with Zn on 8.33% of the cation sites and Si on 8.33% of the cation sites, as a (0001) film at 0% biaxial strain", "the layered hexagonal (held flat) phase's energy over the wurtzite phase's, in meV per formula unit": {"r²SCAN+rVV10": 155.2, "r²SCAN": 150.3, "PBEsol": 153.9, "LDA": 161.5, "HSE06": 154.2, "methods_agree_on_the_sign": "yes"}, "the wurtzite phase's gap, in eV": {"r²SCAN+rVV10": 0.15, "r²SCAN": 0.15, "PBEsol": 0.12, "LDA": 0.12, "HSE06": 0.17, "methods_agree_on_the_sign": "yes"}, "the wurtzite phase's last filled and first empty levels, in eV": {"HSE06": [0.0, 0.16]}}, "phases": {"wurtzite": {"search": "PET-MAD relaxed 17 starts, of which 17 kept this phase, and r²SCAN+rVV10 refined 1.", "r²SCAN+rVV10": {"a_A": 3.039, "c_A": 5.043, "c_over_a": 1.659, "mean_u": 0.3752, "least_and_most_buckling_of_a_column_A": [0.55, 0.7], "volume_per_cation_site_A3": 20.16, "by_element": {"Al": {"coordination": 3.9, "bond_A": 1.865, "bader_charge_e": 2.5}, "Zn": {"coordination": 4.0, "bond_A": 1.99, "bader_charge_e": 1.1}, "Si": {"coordination": 4.0, "bond_A": 1.764, "bader_charge_e": 3.16}, "N": {"coordination": 3.9, "bond_A": 1.86, "bader_charge_e": -2.44}}, "mean_stress_in_the_plane_GPa": -10.3}, "r²SCAN": {"a_A": 3.043, "c_A": 5.048}, "PBEsol": {"a_A": 3.047, "c_A": 5.056}, "LDA": {"a_A": 3.022, "c_A": 5.016}, "gap_eV": {"r²SCAN+rVV10": 4.0, "r²SCAN": 4.01, "PBEsol": 3.32, "LDA": 3.56, "HSE06": 4.86}}, "layered hexagonal (held flat)": {"r²SCAN+rVV10": {"a_A": 3.039, "c_A": 4.647, "c_over_a": 1.529, "mean_u": 0.5, "least_and_most_buckling_of_a_column_A": [0.0, 0.0], "volume_per_cation_site_A3": 18.58, "by_element": {"Al": {"coordination": 3.2, "bond_A": 1.778, "bader_charge_e": 2.52}, "Zn": {"coordination": 3.1, "bond_A": 1.853, "bader_charge_e": 1.1}, "Si": {"coordination": 3.2, "bond_A": 1.68, "bader_charge_e": 3.18}, "N": {"coordination": 3.2, "bond_A": 1.773, "bader_charge_e": -2.46}}, "mean_stress_in_the_plane_GPa": -45.1}, "r²SCAN": {"a_A": 3.043, "c_A": 4.683}, "PBEsol": {"a_A": 3.047, "c_A": 4.625}, "LDA": {"a_A": 3.022, "c_A": 4.57}, "gap_eV": {"r²SCAN+rVV10": 3.76, "r²SCAN": 3.72, "PBEsol": 3.11, "LDA": 3.4, "HSE06": 4.49}, "last_filled_and_first_empty_levels'_shifts_from_the_wurtzite_phase_eV": {"HSE06": [0.84, 0.48]}}}, "r²SCAN+rVV10_structure_of_the_wurtzite_phase": {"cell_A": [[9.116, 0.0, 0.0], [0.0, 10.526, 0.0], [0.0, 0.0, 10.085]], "fractional_positions": {"Al": "0.9983 0.9995 0.9982; 0.1676 0.2494 0.9973; 0.0010 0.1664 0.2497; 0.1654 0.4140 0.2510; 0.0025 0.9997 0.5010; 0.1693 0.2479 0.5021; 0.9996 0.1671 0.7498; 0.1692 0.4171 0.7464; 0.0006 0.4991 0.9964; 0.1686 0.7502 0.9976; 0.9988 0.6658 0.2531; 0.1680 0.9183 0.2507; 0.0006 0.5013 0.5032; 0.1632 0.7520 0.5022; 0.0004 0.6675 0.7504; 0.1658 0.9166 0.7517; 0.3353 0.9985 0.9957; 0.5012 0.2500 0.9988; 0.3338 0.1653 0.2488; 0.4984 0.4157 0.2487; 0.4964 0.2485 0.5023; 0.3349 0.1655 0.7509; 0.3325 0.5008 0.9996; 0.4996 0.7479 0.9950; 0.5011 0.9195 0.2520; 0.5011 0.7518 0.4999; 0.5005 0.9157 0.7506; 0.8318 0.2512 0.9963; 0.6641 0.1672 0.2522; 0.6638 0.0001 0.5005; 0.8332 0.2477 0.5006; 0.6651 0.1672 0.7491; 0.8325 0.4169 0.7492; 0.6676 0.5002 0.9960; 0.8321 0.7512 0.9959; 0.8314 0.9194 0.2545; 0.6656 0.5002 0.5001; 0.8347 0.7523 0.5024; 0.6668 0.6668 0.7478; 0.8337 0.9174 0.7491", "Zn": "0.3325 0.0005 0.5058; 0.4998 0.4176 0.7523; 0.3344 0.6679 0.7509; 0.6675 0.0009 0.0003", "Si": "0.3330 0.6632 0.2505; 0.3319 0.4979 0.4982; 0.8354 0.4167 0.2515; 0.6689 0.6660 0.2534", "N": "0.9983 0.9990 0.1871; 0.1661 0.2514 0.1856; 0.0007 0.1688 0.4360; 0.1721 0.4216 0.4377; 0.0001 0.0025 0.6874; 0.1663 0.2499 0.6885; 0.9992 0.1679 0.9391; 0.1678 0.4173 0.9370; 0.9915 0.4957 0.1915; 0.1759 0.7427 0.1932; 0.9980 0.6643 0.4368; 0.1579 0.9107 0.4315; 0.0000 0.4993 0.6881; 0.1567 0.7545 0.6839; 0.0006 0.6655 0.9423; 0.1651 0.9160 0.9416; 0.3344 0.9978 0.1854; 0.5006 0.2522 0.1882; 0.3324 0.1768 0.4307; 0.4920 0.4234 0.4370; 0.3322 0.9989 0.7020; 0.4991 0.2425 0.6838; 0.3339 0.1677 0.9400; 0.4992 0.4193 0.9545; 0.3306 0.5072 0.1937; 0.5015 0.7360 0.1961; 0.3329 0.6574 0.4288; 0.5067 0.9105 0.4328; 0.3247 0.4972 0.6653; 0.5103 0.7526 0.6801; 0.3326 0.6648 0.9500; 0.4937 0.9091 0.9366; 0.6676 0.0015 0.1992; 0.8320 0.2619 0.1909; 0.6659 0.1702 0.4379; 0.8340 0.4167 0.4264; 0.6679 0.0006 0.6873; 0.8343 0.2519 0.6856; 0.6673 0.1773 0.9335; 0.8343 0.4186 0.9379; 0.6768 0.5045 0.1966; 0.8233 0.7454 0.1916; 0.6684 0.6650 0.4261; 0.8339 0.9172 0.4401; 0.6772 0.5048 0.6804; 0.8339 0.7495 0.6872; 0.6673 0.6653 0.9382; 0.8428 0.9113 0.9333"}}, "run_times": ["one phase's search with PET-MAD, and its r²SCAN+rVV10 relaxations in our DFT code (96 atoms): 165 s on 4 vCPUs (AMD EPYC).", "one phase's search with PET-MAD, and its r²SCAN+rVV10 relaxations in our DFT code (96 atoms): 112 s on 8 vCPUs (AMD EPYC).", "one phase's r²SCAN+rVV10 relaxations in our DFT code as a clamped film, with starts and steps from PET-MAD (96 atoms): 166 s on 8 vCPUs (Intel Xeon).", "one route's r²SCAN+rVV10 relaxations and elastic bands in our DFT code, with starts and steps from PET-MAD (96 atoms): 761 s on 8 vCPUs (AMD EPYC).", "r²SCAN+rVV10 single points in our DFT code, with a search for lower electronic states and Bader charges (96 atoms): 391 s on 8 vCPUs (Intel Xeon).", "the phases, bands and saddle relaxed again in r²SCAN, in our DFT code, with steps from PET-MAD (96 atoms): 468 s on 8 vCPUs (Intel Xeon).", "r²SCAN single points in our DFT code, with a search for lower electronic states (96 atoms): 77 s on 8 vCPUs (AMD EPYC).", "the phases, bands and saddle relaxed again in PBEsol, in our DFT code, with steps from PET-MAD (96 atoms): 487 s on 8 vCPUs (AMD EPYC).", "PBEsol single points in our DFT code, with a search for lower electronic states (96 atoms): 45 s on 8 vCPUs (Intel Xeon).", "the phases, bands and saddle relaxed again in LDA, in our DFT code, with steps from PET-MAD (96 atoms): 535 s on 8 vCPUs (Intel Xeon).", "LDA single points in our DFT code, with a search for lower electronic states (96 atoms): 44 s on 8 vCPUs (Intel Xeon).", "HSE06 single points in our DFT code, with a search for lower electronic states (96 atoms): 24 s on one H100."]}